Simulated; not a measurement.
{"material": "amorphous SiO₂/largely crystalline HfO₂ with an oxide layer of 75% Te and 25% Zr", "family": "dipole layers between amorphous silica and largely crystalline hafnia", "design": {"dopant": "Te", "codopant": "Zr", "share": 25}, "added_cations_1e14_per_cm2": {"Te": 5.44, "Zr": 1.81}, "method": "Learned potentials made this structure. NEP89 quenched the two films, and PET-MAD relaxed them, and then, with every mass set to 25 u, melted the middle of the stack at 5000 K, held it at 3200 K for 4.5 ps, cooled it to 1400 K in 9 ps and then to 100 K, and relaxed it. r²SCAN at 500 eV (PAW, Γ point, dipole correction) then relaxed it for up to 12 steps, towards 0.12 eV/Å. Atoms tagged 0 stayed where the potentials put them, and those tagged 2 moved as one body. The undoped stacks' and crystalline oxides' values were calculated beforehand in the DFT code, with the same PAW files. A threshold shift is the vacuum step of a blank, which is the same stack with a layer of HfO₂, less this stack's.", "check_against_measurements": "This method missed its check: for six elements, differences between mean shifts were 0.32 V off, where 0.25 was allowed and predicting no change gives 0.44. That supports a large change's direction, and not its size. The other quantities are unchecked. No measured shift was compared for Te. No measured shift was compared for Zr.", "limits": "There is no silicon channel, gate metal or fixed charge, and the layer was put at the interface by hand. The potentials have no explicit long-range electrostatics. PET-MAD's energies favour large dipoles more than r²SCAN's do, so it probably exaggerates differences between layers. The slab's free faces can set its gap. The melt's height is fixed by an assumed volume for each oxide, which the added thickness mostly repeats.", "note": "This is one small glass. Its step scatters from glass to glass by 0.6 to 1.2 V, depending on the layer, so only the mean of many is a prediction. A state's shares are as the DFT code divides it among the atoms, and another division would give other shares.", "zero_of_the_shifts": "The blank only adds HfO₂ to HfO₂, which should shift nothing, yet its vacuum step lies 0.26 ± 0.05 V from that of the stack with no layer, for an unknown cause. So the zero of these shifts is unsure by about that much, and those from the blank were mostly more negative than the measured ones.", "threshold_shift_of_all_cells_V": {"mean": -0.697, "standard_error": 0.067, "cells": 126, "mean_from_the_stack_with_no_layer": -0.439}, "r2SCAN": {"vacuum_step_hafnia_less_silica_eV": -0.562, "slab_gap_eV": 3.19, "highest_filled_state_shares": {"Si": 0.0, "O": 0.95, "Hf": 0.05, "Te": 0.0, "Zr": 0.0}, "lowest_empty_state_shares": {"Si": 0.0, "O": 0.42, "Hf": 0.01, "Te": 0.54, "Zr": 0.03}, "threshold_shift_V": -1.064, "largest_force_left_eV_per_angstrom": 0.095, "dopants": {"Te": {"effective_coordination_number": 3.27, "oxygen_bond_angstrom": 1.926, "share_of_its_oxygens_on_Si": 0.13, "share_of_its_oxygens_on_Hf": 0.27}, "Zr": {"effective_coordination_number": 5.81, "oxygen_bond_angstrom": 2.109, "share_of_its_oxygens_on_Si": 0.08, "share_of_its_oxygens_on_Hf": 0.58}}, "Si_O_Si_bridges": 46, "oxygens_on_one_Si": 4, "O_O_bonds": 0}, "structure_from_the_learned_potentials": {"cell_angstrom": [10.5, 10.5, 30.0], "elements": "Si Si O O Si O O Si O Si Si Si O O O O Si Si O O O O Si O O O O O Si O Si O O O O O Si O Si O Si O O O O O O O O O Si O Si Si Si Si O Si O O O O O Si Si O O O O O O Si O O O O O O Hf O O O O O Hf O O Hf O Hf O O Hf O O O Hf Hf O Hf Hf O O Hf O O O O Hf Hf O Hf Hf Hf O O O O Hf O O O O O O O Hf O Hf Hf O O Hf O O O O Hf Hf Hf O Hf O O O O O O O Te O O Te Zr O O Te O O O Te Zr Te O Te O O O", "tags": "100111101110010111010010101001011010100111000111111010001110000100111010112212212112222221111121121222211212222121211112221111112122212121211122111111111111111111111111", "positions_angstrom": [[7.299, 4.313, 12.259], [10.06, 7.42, 6.362], [2.42, 7.739, 7.5], [3.627, 8.081, 9.805], [9.219, 0.878, 11.756], [0.62, 3.437, 9.52], [6.136, 5.813, 9.996], [6.4, 3.985, 6.908], [5.754, 10.472, 10.816], [2.383, 1.427, 12.115], [8.348, 2.058, 14.268], [7.18, 6.887, 6.056], [9.618, 8.591, 7.414], [3.978, 1.159, 12.342], [2.889, 2.609, 8.424], [0.634, 9.247, 9.607], [0.582, 3.411, 11.137], [7.452, 4.908, 9.577], [6.654, 5.325, 5.966], [0.102, 4.899, 11.584], [2.307, 5.9, 5.705], [6.117, 7.909, 5.325], [4.937, 5.302, 11.012], [0.992, 3.598, 6.898], [4.144, 4.233, 10.086], [8.722, 7.001, 5.496], [9.822, 7.511, 11.326], [6.251, 1.048, 8.472], [8.091, 9.01, 7.778], [5.705, 4.666, 12.324], [3.432, 8.661, 8.35], [1.987, 0.644, 10.72], [6.326, 4.604, 17.091], [0.709, 1.144, 8.346], [7.52, 3.739, 10.743], [4.889, 4.062, 7.478], [9.414, 5.97, 11.266], [2.571, 5.163, 8.179], [4.986, 8.916, 5.95], [1.742, 8.126, 11.69], [1.522, 0.066, 9.261], [10.116, 10.022, 11.81], [0.806, 8.001, 5.458], [0.138, 6.085, 7.123], [6.625, 2.439, 6.327], [5.88, 10.197, 13.516], [8.137, 1.004, 10.562], [8.208, 5.681, 12.351], [10.075, 2.245, 11.65], [8.81, 5.757, 9.77], [3.301, 7.874, 11.358], [2.778, 10.134, 8.343], [0.339, 8.736, 11.125], [1.266, 2.675, 8.233], [3.678, 4.028, 8.544], [6.469, 0.862, 6.847], [3.911, 6.394, 11.638], [4.941, 10.352, 12.205], [7.787, 3.355, 13.442], [7.447, 4.266, 8.108], [7.717, 10.283, 6.791], [4.834, 8.659, 7.556], [3.55, 8.438, 5.263], [6.93, 0.278, 9.767], [1.484, 5.181, 6.953], [7.299, 7.582, 7.541], [2.011, 2.996, 11.813], [7.683, 9.423, 9.273], [8.472, 0.859, 13.194], [5.354, 0.035, 5.922], [4.106, 8.981, 12.184], [2.321, 7.546, 5.886], [7.757, 9.56, 19.078], [7.756, 0.827, 21.031], [3.617, 4.394, 24.686], [6.062, 7.889, 24.733], [5.25, 9.492, 19.068], [6.382, 6.137, 22.921], [7.499, 0.889, 23.201], [10.489, 6.207, 19.037], [3.661, 6.134, 22.725], [4.618, 3.526, 18.627], [7.756, 7.9, 21.078], [8.916, 9.636, 22.724], [7.499, 4.388, 23.207], [8.87, 7.889, 24.682], [3.616, 0.89, 24.676], [2.25, 7.886, 23.203], [6.057, 0.884, 24.726], [1.238, 4.521, 19.282], [1.293, 4.227, 17.23], [7.398, 2.636, 19.223], [1.175, 0.84, 19.216], [2.536, 7.913, 21.044], [8.863, 0.891, 24.678], [7.773, 4.417, 21.054], [3.905, 6.142, 20.623], [10.164, 6.136, 24.31], [5.039, 7.881, 20.968], [2.25, 4.388, 23.207], [4.915, 9.634, 24.305], [6.381, 2.639, 22.919], [1.136, 9.637, 22.923], [10.346, 3.024, 16.864], [1.634, 0.944, 13.473], [6.061, 4.384, 24.737], [0.91, 1.183, 16.987], [8.909, 2.642, 22.725], [4.912, 6.135, 24.313], [2.247, 0.889, 23.205], [3.66, 2.645, 22.726], [9.162, 6.123, 20.602], [7.502, 7.886, 23.206], [6.505, 0.696, 19.248], [1.131, 6.136, 22.916], [3.02, 10.213, 16.12], [10.146, 2.624, 18.797], [10.28, 7.908, 20.885], [3.73, 2.714, 20.588], [8.868, 4.394, 24.683], [3.663, 9.634, 22.72], [1.13, 2.637, 22.916], [2.518, 6.161, 19.122], [4.429, 3.029, 15.721], [5.074, 4.363, 20.872], [2.507, 4.442, 21.042], [6.434, 7.866, 19.51], [2.51, 0.864, 21.048], [10.162, 9.636, 24.312], [6.486, 4.511, 19.39], [0.812, 7.884, 24.733], [0.806, 0.889, 24.734], [4.912, 2.637, 24.312], [5.239, 6.228, 19.045], [0.81, 4.385, 24.733], [10.26, 4.327, 20.722], [3.619, 7.888, 24.675], [3.852, 9.672, 20.574], [10.161, 2.637, 24.31], [9.142, 9.648, 20.593], [10.271, 0.935, 20.697], [9.004, 2.635, 20.561], [6.386, 9.635, 22.913], [8.909, 6.139, 22.724], [5.698, 1.294, 17.514], [2.23, 2.617, 19.238], [9.816, 9.624, 15.572], [10.439, 9.59, 18.966], [6.784, 7.171, 16.347], [6.32, 8.492, 14.672], [2.455, 9.671, 19.102], [6.346, 9.737, 16.066], [9.621, 8.252, 16.852], [1.216, 7.89, 19.412], [1.704, 8.658, 14.628], [1.0, 7.966, 17.154], [7.754, 5.544, 15.796], [7.74, 6.175, 19.148], [9.777, 2.239, 15.01], [8.856, 4.438, 16.856], [5.443, 1.099, 15.704], [1.084, 0.158, 15.22], [2.921, 8.32, 15.994], [4.98, 1.078, 20.494], [4.389, 4.409, 16.97], [9.335, 6.798, 15.588], [7.22, 1.797, 15.407], [4.508, 7.951, 14.762]]}, "structure_after_r2SCAN": {"cell_angstrom": [10.5, 10.5, 30.0], "elements": "Si Si O O Si O O Si O Si Si Si O O O O Si Si O O O O Si O O O O O Si O Si O O O O O Si O Si O Si O O O O O O O O O Si O Si Si Si Si O Si O O O O O Si Si O O O O O O Si O O O O O O Hf O O O O O Hf O O Hf O Hf O O Hf O O O Hf Hf O Hf Hf O O Hf O O O O Hf Hf O Hf Hf Hf O O O O Hf O O O O O O O Hf O Hf Hf O O Hf O O O O Hf Hf Hf O Hf O O O O O O O Te O O Te Zr O O Te O O O Te Zr Te O Te O O O", "tags": "100111101110010111010010101001011010100111000111111010001110000100111010112212212112222221111121121222211212222121211112221111112122212121211122111111111111111111111111", "positions_angstrom": [[7.287, 4.419, 12.234], [10.06, 7.42, 6.362], [2.42, 7.739, 7.5], [3.617, 8.105, 9.811], [9.218, 0.949, 11.768], [0.603, 3.474, 9.482], [6.113, 5.855, 9.954], [6.4, 3.985, 6.908], [5.743, 10.5, 10.79], [2.379, 1.531, 12.073], [8.361, 2.226, 14.26], [7.18, 6.887, 6.056], [9.618, 8.591, 7.414], [3.972, 1.26, 12.266], [2.889, 2.609, 8.424], [0.635, 9.281, 9.628], [0.565, 3.48, 11.097], [7.442, 4.96, 9.556], [6.654, 5.325, 5.966], [0.076, 4.965, 11.535], [2.307, 5.9, 5.705], [6.117, 7.909, 5.325], [4.921, 5.357, 10.989], [0.992, 3.598, 6.898], [4.139, 4.264, 10.079], [8.722, 7.001, 5.496], [9.825, 7.576, 11.314], [6.251, 1.048, 8.472], [8.091, 9.01, 7.778], [5.693, 4.739, 12.299], [3.432, 8.661, 8.35], [1.979, 0.699, 10.706], [6.239, 4.997, 17.03], [0.709, 1.144, 8.346], [7.523, 3.812, 10.733], [4.889, 4.062, 7.478], [9.398, 6.046, 11.223], [2.571, 5.163, 8.179], [4.986, 8.916, 5.95], [1.746, 8.19, 11.72], [1.531, 0.084, 9.267], [10.111, 10.088, 11.833], [0.806, 8.001, 5.458], [0.138, 6.085, 7.123], [6.625, 2.439, 6.327], [5.862, 10.377, 13.484], [8.133, 1.028, 10.57], [8.183, 5.79, 12.296], [10.071, 2.311, 11.612], [8.79, 5.833, 9.727], [3.303, 7.935, 11.374], [2.778, 10.134, 8.343], [0.344, 8.802, 11.156], [1.266, 2.675, 8.233], [3.678, 4.028, 8.544], [6.469, 0.862, 6.847], [3.907, 6.449, 11.637], [4.923, 10.445, 12.176], [7.784, 3.499, 13.425], [7.447, 4.266, 8.108], [7.717, 10.283, 6.791], [4.834, 8.659, 7.556], [3.55, 8.438, 5.263], [6.938, 0.292, 9.77], [1.484, 5.181, 6.953], [7.299, 7.582, 7.541], [2.01, 3.093, 11.74], [7.687, 9.436, 9.269], [8.49, 1.002, 13.212], [5.354, 0.035, 5.922], [4.11, 9.055, 12.179], [2.321, 7.546, 5.886], [7.605, 10.026, 19.051], [7.585, 1.291, 21.001], [3.442, 4.872, 24.653], [5.887, 8.366, 24.701], [5.098, 9.96, 19.052], [6.207, 6.614, 22.889], [7.324, 1.366, 23.168], [10.326, 6.692, 18.998], [3.486, 6.611, 22.692], [4.488, 3.938, 18.55], [7.592, 8.36, 21.035], [8.741, 10.114, 22.692], [7.324, 4.865, 23.175], [8.695, 8.366, 24.649], [3.441, 1.367, 24.644], [2.075, 8.363, 23.17], [5.882, 1.362, 24.694], [1.092, 5.011, 19.225], [1.18, 4.636, 17.189], [7.239, 3.1, 19.2], [1.034, 1.294, 19.234], [2.376, 8.378, 21.019], [8.688, 1.368, 24.645], [7.607, 4.893, 21.021], [3.745, 6.611, 20.587], [9.989, 6.614, 24.278], [4.881, 8.341, 20.925], [2.076, 4.865, 23.175], [4.74, 10.112, 24.272], [6.206, 3.116, 22.886], [0.961, 10.115, 22.89], [10.309, 3.349, 16.824], [1.625, 1.115, 13.439], [5.886, 4.861, 24.704], [0.917, 1.56, 16.958], [8.734, 3.119, 22.692], [4.738, 6.613, 24.28], [2.072, 1.366, 23.173], [3.485, 3.122, 22.694], [8.996, 6.591, 20.57], [7.327, 8.364, 23.174], [6.353, 1.155, 19.248], [0.956, 6.614, 22.883], [3.012, 10.499, 16.15], [9.978, 2.973, 18.725], [10.12, 8.372, 20.87], [3.562, 3.187, 20.564], [8.693, 4.872, 24.65], [3.488, 10.112, 22.688], [0.955, 3.115, 22.883], [2.366, 6.638, 19.078], [4.434, 3.345, 15.664], [4.905, 4.825, 20.821], [2.336, 4.924, 20.998], [6.275, 8.326, 19.468], [2.339, 1.327, 21.014], [9.988, 10.114, 24.279], [6.332, 4.971, 19.364], [0.637, 8.362, 24.7], [0.631, 1.366, 24.702], [4.737, 3.115, 24.279], [5.083, 6.682, 19.002], [0.636, 4.862, 24.7], [10.088, 4.772, 20.628], [3.444, 8.365, 24.643], [3.7, 10.139, 20.549], [9.986, 3.115, 24.277], [8.983, 10.113, 20.571], [10.11, 1.403, 20.708], [8.851, 3.09, 20.523], [6.211, 10.113, 22.881], [8.734, 6.616, 22.692], [5.623, 1.682, 17.458], [2.066, 3.091, 19.22], [9.794, 9.965, 15.547], [10.293, 10.066, 18.962], [6.792, 7.514, 16.38], [6.287, 8.76, 14.713], [2.318, 10.127, 19.082], [6.278, 10.047, 16.062], [9.541, 8.601, 16.815], [1.06, 8.369, 19.412], [1.725, 8.942, 14.655], [0.904, 8.42, 17.169], [7.707, 5.882, 15.784], [7.593, 6.624, 19.104], [9.78, 2.496, 14.974], [8.796, 4.78, 16.816], [5.424, 1.407, 15.671], [1.077, 0.447, 15.247], [2.901, 8.621, 16.046], [4.805, 1.554, 20.458], [4.317, 4.747, 16.869], [9.305, 7.136, 15.584], [7.233, 1.997, 15.402], [4.488, 8.218, 14.836]]}, "run_times": ["melt and quench of 2 cells with the learned potential PET-MAD, 64 runs (168 atoms): 2,189 to 7,628 s each on 4 vCPUs (AMD EPYC, Intel Xeon).", "r²SCAN relaxation, 128 runs (168 atoms): 124 to 956 s each on 16 vCPUs (AMD EPYC, Intel Xeon).", "HSE06 single point, 3 runs (168 atoms): 392 to 545 s each on 16 vCPUs (AMD EPYC)."]}